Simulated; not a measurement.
{"material": "amorphous SiO₂/largely crystalline HfO₂ with an oxide layer of 50% Ag and 50% Lu, at 10.9×10¹⁴ cations/cm²", "family": "thinner and thicker dipole layers between amorphous silica and largely crystalline hafnia", "design": {"dopant": "Lu", "codopant": "Ag", "share": 50, "cations": 12}, "added_cations_1e14_per_cm2": {"Ag": 5.44, "Lu": 5.44}, "method": "Learned potentials made this structure. NEP89 quenched the two films, and PET-MAD relaxed them, and then, with every mass set to 25 u, melted the middle of the stack at 5000 K, held it at 3200 K for 4.5 ps, cooled it to 1400 K in 9 ps and then to 100 K, and relaxed it. r²SCAN at 500 eV (PAW, Γ point, dipole correction) then relaxed it for up to 12 steps, towards 0.12 eV/Å. Atoms tagged 0 stayed where the potentials put them, and those tagged 2 moved as one body. The undoped stacks' and crystalline oxides' values were calculated beforehand in the DFT code, with the same PAW files. A threshold shift is the vacuum step of a blank, which is the same stack with a layer of HfO₂, less this stack's. The blank's layer has as many cations as this one. What HSE06 adds to the blank is taken from a blank with eight. No cell was tested for whether bonds still join the silica to the hafnia.", "check_against_measurements": "At this dose the method failed its check. With La, Al and Y, mean shifts from the blank were 0.37 V off, where predicting no shift gives 0.29, though the three came out in the measured order. From the stack with no layer, which wasn't the check's zero, they were 0.20 V off. The measured values were interpolated or scaled from other doses, and the other elements and quantities are unchecked at this one. No measured shift was compared for Ag. No measured shift was compared for Lu.", "limits": "There is no silicon channel, gate metal or fixed charge, and the layer was put at the interface by hand. The potentials have no explicit long-range electrostatics. PET-MAD's energies favour large dipoles more than r²SCAN's do, so it probably exaggerates differences between layers. The slab's free faces can set its gap. The melt's height is fixed by an assumed volume for each oxide, which the added thickness mostly repeats.", "note": "This is one small glass. Its step scatters from glass to glass by 0.6 to 1.2 V, depending on the layer, so only the mean of many is a prediction. A state's shares are as the DFT code divides it among the atoms, and another division would give other shares.", "zero_of_the_shifts": "The blank only adds HfO₂ to HfO₂, which should shift nothing, yet its vacuum step lies 0.41 ± 0.05 V from that of the stack with no layer, for an unknown cause. So the zero of these shifts is unsure by about that much, and those from the blank were mostly more negative than the measured ones.", "threshold_shift_of_all_cells_V": {"mean": -1.001, "standard_error": 0.092, "cells": 122, "mean_from_the_stack_with_no_layer": -0.573}, "r2SCAN": {"vacuum_step_hafnia_less_silica_eV": -0.893, "slab_gap_eV": 2.107, "highest_filled_state_shares": {"O": 0.45, "Si": 0.01, "Hf": 0.01, "Lu": 0.01, "Ag": 0.52}, "lowest_empty_state_shares": {"O": 0.37, "Si": 0.03, "Hf": 0.02, "Lu": 0.02, "Ag": 0.56}, "threshold_shift_V": -0.834, "largest_force_left_eV_per_angstrom": 0.265, "dopants": {"Ag": {"effective_coordination_number": 3.14, "oxygen_bond_angstrom": 2.348, "share_of_its_oxygens_on_Si": 0.75, "share_of_its_oxygens_on_Hf": 0.25}, "Lu": {"effective_coordination_number": 5.0, "oxygen_bond_angstrom": 2.178, "share_of_its_oxygens_on_Si": 0.44, "share_of_its_oxygens_on_Hf": 0.67}}, "Si_O_Si_bridges": 40, "oxygens_on_one_Si": 16, "O_O_bonds": 0}, "structure_from_the_learned_potentials": {"cell_angstrom": [10.5, 10.5, 30.0], "elements": "O O O Si O Si Si Si Si O O O Si O O Si O O Si O Si O O Si O Si O Si O Si O O O O O Si O O Si O Si O O O O O O Si O O O O O O O Si O Si Si Si Si O Si O O O O O Si O O O O Hf O Hf Hf O O O O O O O O O Hf Hf O O O Hf O Hf O O O O Hf O Hf O O O Hf O Hf Hf O O O O Hf Hf Hf O Hf Hf O Hf O O O Hf Hf Hf O O O Hf O Hf O O O O O O O O Hf O O O Lu Ag Ag Lu O O O O Ag O O O O O Ag O O O Lu Ag Lu Lu Ag Lu", "tags": "101001111001011111000011000010001111110101010010000100011110101101010100221221221222211121211122222122112111212212211112111122121221112121111222111111111111111111111111", "positions_angstrom": [[4.163, 7.15, 12.932], [8.64, 5.703, 7.69], [2.223, 9.784, 9.401], [5.654, 4.928, 6.88], [6.681, 10.021, 8.989], [5.344, 0.341, 8.782], [7.843, 5.414, 18.45], [3.987, 7.468, 14.594], [1.457, 4.746, 9.367], [6.353, 4.644, 8.326], [8.553, 8.902, 7.571], [2.452, 5.06, 10.615], [1.719, 0.686, 8.671], [7.12, 3.606, 12.203], [9.064, 8.487, 12.422], [8.19, 2.472, 12.841], [1.699, 5.426, 13.236], [9.598, 2.34, 11.797], [2.967, 1.622, 6.102], [2.766, 3.223, 5.79], [8.082, 9.222, 9.069], [2.188, 3.916, 8.159], [7.946, 7.839, 9.984], [0.48, 2.654, 10.975], [8.873, 7.211, 5.542], [7.969, 4.474, 8.536], [9.904, 9.843, 5.53], [2.728, 4.519, 6.744], [8.046, 6.151, 12.128], [0.227, 0.651, 6.072], [0.451, 7.987, 6.912], [4.494, 1.259, 5.608], [8.418, 2.823, 14.36], [9.15, 10.123, 9.853], [8.085, 4.573, 10.112], [3.42, 8.689, 9.029], [1.148, 1.511, 9.991], [5.715, 5.774, 11.134], [8.563, 2.838, 6.149], [1.589, 3.038, 12.1], [8.208, 5.837, 6.119], [4.698, 0.785, 10.202], [2.876, 1.287, 7.696], [3.922, 6.056, 15.463], [8.455, 3.114, 7.762], [5.592, 3.574, 6.014], [6.594, 4.691, 15.982], [9.53, 8.482, 6.358], [0.432, 0.506, 7.687], [6.58, 5.996, 6.072], [1.726, 0.815, 5.409], [4.144, 7.971, 10.356], [4.114, 5.325, 7.006], [0.811, 6.047, 8.698], [7.326, 1.817, 5.733], [7.934, 7.702, 11.618], [0.948, 0.196, 12.666], [10.439, 6.492, 17.382], [5.032, 7.237, 11.568], [1.43, 6.865, 7.446], [2.443, 4.495, 12.169], [1.761, 5.754, 6.295], [7.173, 5.014, 11.375], [0.226, 3.895, 9.979], [8.563, 4.352, 5.463], [5.283, 8.277, 15.111], [5.712, 1.647, 7.847], [4.428, 9.613, 8.168], [5.797, 2.002, 6.276], [6.351, 8.169, 11.952], [2.737, 7.598, 8.076], [9.898, 2.016, 5.767], [8.227, 3.074, 22.777], [9.701, 10.073, 24.162], [3.282, 0.918, 14.994], [9.702, 3.074, 24.162], [1.863, 8.323, 23.059], [6.94, 8.424, 20.977], [0.496, 4.822, 24.529], [2.976, 6.573, 22.774], [1.527, 1.495, 20.878], [5.697, 6.575, 22.58], [8.555, 1.325, 24.59], [3.304, 4.824, 24.588], [8.225, 6.577, 22.778], [5.519, 3.005, 17.934], [2.63, 3.248, 19.653], [2.588, 6.611, 19.604], [0.496, 8.324, 24.532], [3.812, 3.522, 15.945], [5.696, 10.074, 22.581], [7.934, 10.045, 20.255], [6.564, 4.745, 20.936], [9.946, 6.634, 20.702], [0.45, 3.073, 22.574], [5.744, 1.323, 24.537], [2.978, 3.074, 22.774], [8.556, 8.326, 24.591], [4.45, 3.072, 24.164], [4.343, 7.216, 20.138], [7.114, 1.325, 23.066], [3.303, 1.324, 24.587], [6.234, 5.886, 18.371], [8.18, 6.477, 19.667], [7.115, 4.824, 23.064], [7.909, 3.803, 18.65], [4.855, 4.851, 17.036], [9.341, 9.799, 16.936], [0.447, 10.072, 22.575], [1.034, 2.754, 15.347], [0.448, 6.574, 22.575], [8.557, 4.826, 24.589], [1.477, 1.081, 14.393], [7.112, 8.325, 23.067], [1.866, 4.822, 23.059], [0.731, 10.3, 18.386], [6.126, 6.664, 20.448], [0.683, 10.074, 20.371], [9.534, 4.726, 21.015], [4.447, 10.073, 24.165], [9.553, 8.77, 20.468], [1.606, 8.199, 20.816], [1.966, 4.852, 20.87], [4.217, 1.616, 16.698], [1.864, 1.324, 23.058], [9.701, 6.574, 24.162], [8.056, 9.083, 15.71], [5.745, 4.823, 24.534], [3.402, 4.863, 18.603], [4.448, 6.572, 24.164], [5.7, 3.073, 22.58], [6.147, 2.996, 20.006], [4.307, 2.586, 20.322], [2.68, 2.038, 17.987], [3.303, 8.324, 24.586], [2.641, 7.502, 17.925], [0.496, 1.324, 24.53], [9.512, 0.907, 20.406], [6.999, 1.342, 20.774], [9.07, 1.33, 17.05], [10.124, 2.87, 20.696], [2.975, 10.074, 22.775], [8.224, 10.075, 22.778], [5.744, 8.324, 24.539], [2.227, 9.155, 16.837], [5.787, 10.473, 12.164], [4.552, 2.489, 11.41], [2.1, 4.656, 15.2], [0.391, 6.366, 18.977], [7.729, 0.95, 12.576], [8.87, 5.921, 17.278], [10.472, 8.057, 16.97], [7.32, 6.85, 15.382], [7.706, 9.746, 18.32], [3.898, 4.036, 12.66], [6.131, 1.134, 16.074], [2.586, 8.263, 14.821], [0.533, 3.206, 19.022], [2.922, 0.139, 11.665], [0.821, 5.562, 16.463], [4.127, 10.15, 17.276], [0.604, 0.003, 15.784], [6.115, 9.583, 16.571], [0.732, 7.744, 13.517], [9.499, 10.447, 11.826], [0.604, 1.894, 17.35], [5.581, 4.37, 14.061], [7.545, 2.709, 16.379]]}, "structure_after_r2SCAN": {"cell_angstrom": [10.5, 10.5, 30.0], "elements": "O O O Si O Si Si Si Si O O O Si O O Si O O Si O Si O O Si O Si O Si O Si O O O O O Si O O Si O Si O O O O O O Si O O O O O O O Si O Si Si Si Si O Si O O O O O Si O O O O Hf O Hf Hf O O O O O O O O O Hf Hf O O O Hf O Hf O O O O Hf O Hf O O O Hf O Hf Hf O O O O Hf Hf Hf O Hf Hf O Hf O O O Hf Hf Hf O O O Hf O Hf O O O O O O O O Hf O O O Lu Ag Ag Lu O O O O Ag O O O O O Ag O O O Lu Ag Lu Lu Ag Lu", "tags": "101001111001011111000011000010001111110101010010000100011110101101010100221221221222211121211122222122112111212212211112111122121221112121111222111111111111111111111111", "positions_angstrom": [[4.151, 7.35, 12.738], [8.64, 5.703, 7.69], [2.228, 9.792, 9.377], [5.654, 4.928, 6.88], [6.681, 10.021, 8.989], [5.338, 0.339, 8.782], [7.876, 6.036, 18.039], [3.95, 7.935, 14.28], [1.427, 4.725, 9.332], [6.353, 4.644, 8.326], [8.553, 8.902, 7.571], [2.478, 4.997, 10.526], [1.719, 0.686, 8.671], [6.95, 3.636, 12.017], [9.052, 8.47, 12.423], [8.069, 2.566, 12.647], [1.787, 5.596, 13.026], [9.46, 2.368, 11.626], [2.967, 1.622, 6.102], [2.766, 3.223, 5.79], [8.082, 9.222, 9.069], [2.188, 3.916, 8.159], [7.998, 7.809, 9.941], [0.407, 2.626, 10.909], [8.873, 7.211, 5.542], [7.969, 4.474, 8.536], [9.904, 9.843, 5.53], [2.728, 4.519, 6.744], [7.975, 6.168, 12.117], [0.227, 0.651, 6.072], [0.451, 7.987, 6.912], [4.494, 1.259, 5.608], [8.438, 3.046, 14.1], [9.127, 10.118, 9.897], [8.115, 4.654, 10.096], [3.435, 8.747, 8.936], [1.186, 1.565, 9.947], [5.679, 5.873, 11.009], [8.563, 2.838, 6.149], [1.431, 3.118, 12.111], [8.208, 5.837, 6.119], [4.638, 0.705, 10.173], [2.876, 1.287, 7.696], [3.95, 6.626, 15.267], [8.455, 3.114, 7.762], [5.592, 3.574, 6.014], [6.662, 5.249, 15.546], [9.53, 8.482, 6.358], [0.432, 0.506, 7.687], [6.58, 5.996, 6.072], [1.726, 0.815, 5.409], [4.194, 8.06, 10.224], [4.114, 5.325, 7.006], [0.811, 6.047, 8.698], [7.326, 1.817, 5.733], [7.933, 7.712, 11.571], [0.851, 0.498, 12.45], [10.389, 7.167, 16.916], [5.076, 7.377, 11.415], [1.43, 6.865, 7.446], [2.434, 4.506, 12.069], [1.761, 5.754, 6.295], [7.105, 5.081, 11.284], [0.188, 3.893, 9.934], [8.563, 4.352, 5.463], [5.204, 8.89, 14.673], [5.712, 1.647, 7.847], [4.435, 9.652, 8.056], [5.797, 2.002, 6.276], [6.392, 8.259, 11.85], [2.737, 7.598, 8.076], [9.898, 2.016, 5.767], [8.266, 3.748, 22.278], [9.739, 10.747, 23.663], [3.142, 1.326, 14.756], [9.741, 3.747, 23.663], [1.902, 8.997, 22.56], [6.973, 9.097, 20.49], [0.535, 5.495, 24.031], [3.015, 7.247, 22.275], [1.581, 2.151, 20.392], [5.736, 7.249, 22.081], [8.594, 1.998, 24.092], [3.343, 5.497, 24.089], [8.264, 7.25, 22.279], [5.606, 3.54, 17.54], [2.634, 3.878, 19.252], [2.618, 7.26, 19.082], [0.534, 8.998, 24.034], [3.906, 4.024, 15.573], [5.735, 10.747, 22.082], [7.986, 10.695, 19.781], [6.582, 5.425, 20.46], [9.996, 7.306, 20.216], [0.489, 3.746, 22.075], [5.783, 1.997, 24.038], [3.017, 3.747, 22.275], [8.595, 8.999, 24.092], [4.489, 3.746, 23.665], [4.39, 7.88, 19.556], [7.152, 1.998, 22.567], [3.342, 1.998, 24.088], [6.271, 6.485, 17.922], [8.207, 7.148, 19.209], [7.154, 5.498, 22.565], [7.968, 4.431, 18.268], [4.945, 5.391, 16.653], [9.276, 10.431, 16.419], [0.486, 10.746, 22.076], [1.046, 3.326, 15.069], [0.487, 7.248, 22.076], [8.596, 5.5, 24.091], [1.424, 1.705, 13.959], [7.15, 8.998, 22.568], [1.904, 5.495, 22.56], [0.849, 10.92, 17.918], [6.156, 7.347, 19.974], [0.744, 10.724, 19.888], [9.544, 5.41, 20.558], [4.486, 10.747, 23.666], [9.598, 9.427, 19.982], [1.641, 8.839, 20.313], [1.99, 5.543, 20.389], [4.206, 2.144, 16.364], [1.903, 1.998, 22.559], [9.74, 7.248, 23.663], [7.971, 9.734, 15.2], [5.784, 5.496, 24.036], [3.4, 5.479, 18.116], [4.487, 7.246, 23.666], [5.738, 3.746, 22.081], [6.163, 3.637, 19.615], [4.327, 3.219, 19.878], [2.696, 2.662, 17.612], [3.342, 8.997, 24.087], [2.576, 8.155, 17.413], [0.534, 1.998, 24.031], [9.568, 1.548, 19.896], [7.064, 2.002, 20.311], [9.043, 1.935, 16.786], [10.082, 3.554, 20.219], [3.014, 10.747, 22.276], [8.263, 10.748, 22.279], [5.782, 8.997, 24.04], [2.203, 9.83, 16.339], [5.626, 10.606, 13.132], [4.484, 2.297, 11.427], [2.136, 5.166, 15.031], [0.402, 6.965, 18.473], [7.548, 1.056, 12.468], [8.847, 6.551, 16.832], [10.387, 8.742, 16.574], [7.475, 7.412, 14.88], [7.68, 10.291, 17.87], [3.83, 3.916, 12.572], [6.105, 1.629, 15.714], [2.546, 8.734, 14.389], [0.539, 3.879, 18.581], [2.948, -0.078, 11.778], [0.698, 6.372, 15.816], [4.13, 10.694, 16.963], [0.462, 0.626, 15.323], [6.081, 10.091, 16.275], [0.536, 7.833, 13.592], [9.366, 10.489, 11.882], [0.605, 2.448, 16.995], [5.507, 4.723, 13.747], [7.517, 3.232, 16.072]]}, "run_times": ["melt and quench of 2 cells with the learned potential PET-MAD, 64 runs (168 atoms): 2,308 to 5,326 s each on 4 vCPUs (AMD EPYC, Intel Xeon).", "r²SCAN relaxation, 125 runs (168 atoms): 147 to 1,434 s each on 16 vCPUs (AMD EPYC, Intel Xeon).", "HSE06 single point, 4 runs (168 atoms): 546 to 1,213 s each on 16 vCPUs (AMD EPYC, Intel Xeon)."]}